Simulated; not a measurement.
{"formula": "Sr2AgZn5", "space_group": "Cmcm", "property": "relaxed structure and formation energy", "method": {"name": "r²SCAN", "program": "dft", "known_error": "On alloys and other crystals with few anions or none in our tests, it missed measured formation enthalpies by 0.05 eV per atom and volumes by 1.5% on average. Its competing phases and elements may have used any of our builds. Put on one zero, their energies agreed within 0.13 meV per atom in nine of ten, but about one magnetic run in fifty ended in another state."}, "notes": ["A learned potential took the relaxation's first steps, and DFT finished it. No distortion of lower symmetry was looked for, except any that an order of spins or orbitals brings, so the crystal may be unstable against one.", "The hull is built from a list of measured and predicted phases of these elements, in the same method. Most of those were relaxed by a learned potential and then loosely by DFT, which in a few left the potential's cell as it was.", "In our tests the cohesive energies of 22 transition metals missed by 0.4 eV per atom on average, and a compound carries its elements' errors in proportion.", "The states at the Fermi level are averaged over about 0.1 eV.", "A label such as Sr1 counts that element's sites, in the structure's order.", "The formation energy is relative to fcc Sr (ferromagnetic in r²SCAN, unlike the real metal; the moments lower that metal by about 8 meV per Sr atom), fcc Ag and hcp Zn.", "Our list of phases has no other structure of this formula, so none was compared."], "values": {"formation_energy_eV_per_atom": -0.231, "energy_above_hull_meV_per_atom": 36, "cohesive_energy_eV_per_atom": 1.96, "band_gap_eV": 0.0, "states_at_fermi_level_per_eV_per_atom": 0.47, "unenhanced_sommerfeld_coefficient_mJ_per_K2_per_mol_of_atoms": 1.11, "density_g_per_cm3": 5.79, "volume_Å3_per_atom": 21.87, "magnetic_order": "none", "dimensions_of_bonding": 3, "is_polar": false, "nearest_neighbours_Å": {"Zn–Zn": 2.53, "Ag–Zn": 2.69, "Sr–Zn": 3.23}, "neighbours": {"Sr1": "10 Zn (2 at 3.25, 4 at 3.48 and 4 at 3.64 Å) and 4 Ag at 3.36 Å", "Sr2": "13 Zn at 3.23 to 3.40 Å and 2 Ag at 3.30 Å", "Ag": "3 Zn (1 at 2.69 and 2 at 2.75 Å) and 6 Sr (2 at 3.30 and 4 at 3.36 Å)", "Zn1": "6 Zn (2 at 2.60 and 4 at 2.92 Å), 1 Ag at 2.69 Å and 5 Sr (1 at 3.34 and 4 at 3.64 Å)", "Zn2": "6 Zn (3 at 2.53 to 2.56 and 3 at 2.88 to 2.92 Å) and 4 Sr (2 at 3.24, 1 at 3.25 and 1 at 3.36 Å)", "Zn3": "4 Zn (2 at 2.56, 1 at 2.60 and 1 at 2.88 Å), 1 Ag at 2.75 Å and 5 Sr (2 at 3.23, 1 at 3.40 and 2 at 3.48 Å)"}, "lowest_mixture_of_other_formulas": [{"formula": "SrZn5", "space_group": "Pnma", "share_of_atoms": 0.75, "formation_energy_eV_per_atom": -0.26, "structure_is_from": "the Materials Project"}, {"formula": "SrAg", "space_group": "Pnma", "share_of_atoms": 0.25, "formation_energy_eV_per_atom": -0.289, "structure_is_from": "the Materials Project"}], "energy_above_that_mixture_meV_per_atom": 36}, "structure": {"cell": {"a": 4.486, "b": 16.92, "c": 9.219}, "sites": [["Sr", "4a", 0, 0, 0], ["Sr", "4c", 0, 0.2017, 0.25], ["Ag", "4c", 0, 0.5584, 0.25], ["Zn", "4c", 0, 0.3993, 0.25], ["Zn", "8f", 0, 0.1818, 0.613], ["Zn", "8f", 0, 0.343, 0.5123]], "relaxed_in": "r²SCAN", "before_relaxation": {"source": "a calculated one from the Alexandria database", "space_group": "Cmcm", "cell": {"a": 4.562, "b": 16.954, "c": 9.367}, "sites": [["Sr", "4a", 0, 0, 0], ["Sr", "4c", 0, 0.2005, 0.25], ["Ag", "4c", 0, 0.5582, 0.25], ["Zn", "4c", 0, 0.3988, 0.25], ["Zn", "8f", 0, 0.1853, 0.613], ["Zn", "8f", 0, 0.3426, 0.5147]]}}, "notes_on_the_results": {"notes": ["The relaxed crystal is itself among the listed phases, one from Alexandria.", "No lower state came from starting with parallel spins."]}, "run_times": {"relaxation_and_ground_state": ["The learned potential PET-MAD, first guess at the structure, which DFT may not use (16 atoms): 12 s on 4 vCPUs (AMD EPYC).", "r²SCAN single point, 2 runs (16 atoms): 16 s (120 k-points, light settings) and 25 s (45 k-points, spin-polarised) on 4 vCPUs (AMD EPYC).", "r²SCAN single point, 3 runs (16 atoms): from 12 s (120 k-points, spin-polarised, light settings) to 19 s (270 k-points) on 16 vCPUs (AMD EPYC), summing to 43 s.", "r²SCAN relaxation, 2 runs (16 atoms, 5 steps): 13 s (108 k-points) and 31 s (270 k-points) on 16 vCPUs (AMD EPYC).", "r²SCAN single point with band energies (16 atoms, 144 k-points, bands at 142 k-points): 25 s on 16 vCPUs (Intel Xeon).", "Together these used 33 vCPU-minutes."]}}